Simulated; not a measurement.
{"formula": "Sr3Si2P4", "space_group": "C2/c", "property": "relaxed structure and formation energy", "method": {"name": "r²SCAN+rVV10", "program": "dft", "known_error": "On compounds with a large volume per atom in our tests, it missed measured formation enthalpies by 0.06 eV per atom and volumes by 1.7% on average. Its competing phases and elements may have used one too. Put on one zero, their energies agreed within 0.13 meV per atom in nine of ten, but about one magnetic run in fifty ended in another state."}, "notes": ["A learned potential took the relaxation's first steps, and DFT finished it. No distortion of lower symmetry was looked for, except any that an order of spins or orbitals brings, so the crystal may be unstable against one.", "The hull is built from a list of measured and predicted phases of these elements, in the same method. Most of those were relaxed by a learned potential and then loosely by DFT, which in a few left the potential's cell as it was.", "A label such as Sr1 counts that element's sites, in the structure's order.", "Our list of phases has no other structure of this formula, so none was compared.", "The gap in r²SCAN+rVV10 is typically 20 to 30% too narrow, by our tests."], "values": {"formation_energy_eV_per_atom": -1.045, "energy_above_hull_meV_per_atom": 0, "cohesive_energy_eV_per_atom": 4.34, "band_gap_eV": 1.17, "gap_is_direct": false, "least_direct_gap_eV": 1.37, "density_g_per_cm3": 3.29, "volume_Å3_per_atom": 24.83, "magnetic_order": "none", "dimensions_of_bonding": 3, "is_polar": false, "nearest_neighbours_Å": {"Si–P": 2.23, "Sr–P": 3.02}, "neighbours": {"Sr1": "6 P (2 at 3.04, 2 at 3.10 and 2 at 3.11 Å) [SrP₆ octahedron, angles 78 to 97°]", "Sr2": "6 P (2 at 3.08, 2 at 3.10 and 2 at 3.26 Å) [SrP₆ octahedron, angles 87 to 97°]", "Sr3": "6 P (2 at 3.02, 2 at 3.07 and 2 at 3.26 Å) [SrP₆ octahedron, angles 78 to 105°]", "Si": "3 P (1 at 2.23 and 2 at 2.30 Å) and 1 Si at 2.35 Å [SiP₃, with angles of 99, 115 and 117°]", "P1": "1 Si at 2.23 Å and 5 Sr at 3.02 to 3.11 Å", "P2": "2 Si at 2.30 Å (81° apart) and 4 Sr (1 at 3.07, 1 at 3.10 and 2 at 3.26 Å)"}, "shortest_distances_of_other_pairs_Å": {"Sr–Si": 3.53}, "lowest_mixture_of_other_formulas": [{"formula": "Sr4SiP4", "space_group": "P-43n", "share_of_atoms": 0.5, "formation_energy_eV_per_atom": -1.232, "structure_is_from": "the Materials Project"}, {"formula": "SrSiP2", "space_group": "C2/c", "share_of_atoms": 0.444, "formation_energy_eV_per_atom": -0.852, "structure_is_from": "Alexandria"}, {"formula": "Si", "share_of_atoms": 0.056}], "energy_above_that_mixture_meV_per_atom": -50}, "structure": {"cell": {"a": 9.009, "b": 16.35, "c": 7.184, "beta": 122.34}, "sites": [["Sr", "4e", 0, 0.0575, 0.25], ["Sr", "4e", 0, 0.5646, 0.25], ["Sr", "4e", 0, 0.8118, 0.25], ["Si", "8f", 0.1542, 0.32, 0.3462], ["P", "8f", 0.2451, 0.4307, 0.2546], ["P", "8f", 0.2467, 0.1973, 0.2867]], "relaxed_in": "r²SCAN+rVV10", "before_relaxation": {"source": "a guess, made by putting other elements into another crystal's structure, and relaxing or resizing it with learned potentials", "space_group": "C2/c", "cell": {"a": 9.005, "b": 16.432, "c": 7.216, "beta": 122.43}, "sites": [["Sr", "4e", 0, 0.0562, 0.25], ["Sr", "4e", 0, 0.5637, 0.25], ["Sr", "4e", 0, 0.8115, 0.25], ["Si", "8f", 0.1547, 0.3197, 0.3468], ["P", "8f", 0.2454, 0.4301, 0.2551], ["P", "8f", 0.246, 0.1971, 0.2876]]}}, "notes_on_the_results": {"notes": ["Through its 6 P, Sr1 shares edges with 9 Sr and 2 Si, and corners with 4 Sr (Sr–P–Sr 167 to 174°) and 4 Si. Through its 6 P, Sr2 shares edges with 9 Sr, and corners with 4 Sr (Sr–P–Sr 174 to 175°) and 8 Si. Through its 6 P, Sr3 shares edges with 8 Sr and 2 Si, and corners with 4 Sr (Sr–P–Sr 167 to 175°) and 6 Si. Through its 3 P, Si shares edges with 2 Sr and 1 Si, and corners with 9 Sr.", "The formation energy is relative to fcc Sr (ferromagnetic in r²SCAN+rVV10, unlike the real metal; the moments lower that metal by about 8 meV per Sr atom), diamond Si and black P (measured enthalpies usually start from red P or else from white P, which lies higher).", "The relaxed crystal is itself among the listed phases, one built by analogy with a form of Sr₃Si₂As₄.", "No moments survive from a start with parallel spins.", "The band gap is indirect, from a point near k = (0.42, 0.05, −0.52) to Γ. The least direct gap lies at Γ. Here k is in the reciprocal axes of the conventional cell."]}, "run_times": {"relaxation_and_ground_state": ["The learned potential PET-MAD, first guess at the structure, which DFT may not use (18 atoms): 19 s on 4 vCPUs (AMD EPYC).", "r²SCAN+rVV10 single point, 2 runs (18 atoms): 6 s (24 k-points, spin-polarised) and 10 s (90 k-points) on 16 vCPUs (AMD EPYC).", "r²SCAN+rVV10 relaxation (18 atoms, 24 k-points, 5 steps): 10 s on 16 vCPUs (AMD EPYC).", "r²SCAN+rVV10 single point with band energies, 3 runs (18 atoms, 24 k-points): from 8 s (bands at 20 k-points) to 18 s (bands at 45 k-points) on 16 vCPUs (AMD EPYC), summing to 34 s.", "Together these used 17 vCPU-minutes."]}}